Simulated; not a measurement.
{"formula": "AgIn2Bi", "space_group": "R3m", "property": "relaxed structure and formation energy", "method": {"name": "r²SCAN+rVV10", "program": "dft"}, "notes": ["A learned potential took the relaxation's first steps, and DFT finished it. No distortion of lower symmetry was looked for, except any that an order of spins or orbitals brings, so the crystal may be unstable against one.", "The values with spin–orbit coupling rest on a further run, with no atom moved. All the others leave it out.", "The hull is built from a list of measured and predicted phases of these elements, in the same method. Most of those were relaxed by a learned potential and then loosely by DFT, which in a few left the potential's cell as it was.", "In our tests the cohesive energies of 22 transition metals missed by 0.4 eV per atom on average, and a compound carries its elements' errors in proportion.", "Without spin–orbit coupling, which lowers free atoms of Tl, Pb, Bi and Po, the cohesive energy is too high.", "The states at the Fermi level are averaged over about 0.1 eV.", "A label such as In1 counts that element's sites, in the structure's order.", "The formation energy is relative to fcc Ag, fcc In and rhombohedral Bi.", "Our list of phases has no other structure of this formula, so none was compared."], "structure": {"cell": {"a": 4.504, "c": 18.081}, "sites": [["Ag", "3a", 0, 0, 0], ["In", "3a", 0, 0, 0.3988], ["In", "3a", 0, 0, 0.5981], ["Bi", "3a", 0, 0, 0.8331]], "relaxed_in": "r²SCAN+rVV10", "before_relaxation": {"source": "a calculated one from the Alexandria database", "space_group": "R3m", "cell": {"a": 4.662, "c": 17.743}, "sites": [["Ag", "3a", 0, 0, 0], ["In", "3a", 0, 0, 0.3958], ["In", "3a", 0, 0, 0.5955], ["Bi", "3a", 0, 0, 0.8281]]}}, "values": {"formation_energy_eV_per_atom": 0.057, "energy_above_hull_meV_per_atom": 105, "cohesive_energy_eV_per_atom": 2.7, "band_gap_eV": 0.0, "states_at_fermi_level_per_eV_per_atom": 0.32, "unenhanced_sommerfeld_coefficient_mJ_per_K2_per_mol_of_atoms": 0.76, "density_g_per_cm3": 8.57, "volume_Å3_per_atom": 26.47, "magnetic_order": "none", "formation_energy_with_spin_orbit_eV_per_atom": 0.056, "band_gap_with_spin_orbit_eV": 0.0, "states_at_fermi_level_with_spin_orbit_per_eV_per_atom": 0.38, "dimensions_of_bonding": 3, "is_polar": true, "nearest_neighbours_Å": {"Ag–In": 2.86, "Ag–Bi": 3.02}, "neighbours": {"Ag": "6 In (3 at 2.86 and 3 at 2.88 Å) and 1 Bi at 3.02 Å", "In1": "3 Ag at 2.86 Å, 3 Bi at 3.18 Å and 4 In (3 at 3.55 and 1 at 3.60 Å)", "In2": "3 Ag at 2.88 Å, 3 Bi at 3.15 Å and 4 In (3 at 3.55 and 1 at 3.60 Å)", "Bi": "1 Ag at 3.02 Å and 6 In (3 at 3.15 and 3 at 3.18 Å)"}, "lowest_mixture_of_other_formulas": [{"formula": "InBi", "space_group": "F-43m", "share_of_atoms": 0.5, "formation_energy_eV_per_atom": -0.04, "structure_is_from": "the Materials Project"}, {"formula": "Ag10In7", "space_group": "C2/m", "share_of_atoms": 0.327, "formation_energy_eV_per_atom": -0.058, "structure_is_by_analogy": true}, {"formula": "AgIn2", "space_group": "Fm-3m", "share_of_atoms": 0.173, "formation_energy_eV_per_atom": -0.053, "structure_is_by_analogy": true}], "energy_above_that_mixture_meV_per_atom": 105}, "notes_on_the_results": {"notes": ["The InBi in the mixture lies 13 meV per atom below a measured form, which is in space group P4/nmm (COD 9008957).", "The AgIn₂ in the mixture lies 4 meV per atom below a measured form, which is in space group I4/mcm (COD 1509415).", "No lower state came from starting with parallel or opposed spins."], "on_the_method": {"known_error": "On compounds with a large volume per atom in our tests, it missed measured formation enthalpies by 0.06 eV per atom and volumes by 1.7% on average. Its competing phases and elements may have used any of our builds. Put on one zero, their energies agreed within 0.13 meV per atom in nine of ten, but about one magnetic run in fifty ended in another state."}}, "run_times": {"relaxation_and_ground_state": ["The learned potential PET-MAD, first guess at the structure, which DFT may not use (4 atoms): 11 s on 4 vCPUs (Intel Xeon).", "r²SCAN+rVV10 single point, 7 runs: from 7 s (4 atoms, 338 k-points, light settings) to 16 s (8 atoms, 169 k-points, spin-polarised, light settings) on 4 vCPUs (Intel Xeon), summing to 69 s.", "r²SCAN+rVV10 single point, 2 runs (8 atoms, spin-polarised, light settings): 7 s (160 k-points) and 15 s (196 k-points) on 16 vCPUs.", "r²SCAN+rVV10 relaxation (4 atoms, 320 k-points, 5 steps): 14 s on 4 vCPUs (Intel Xeon).", "r²SCAN+rVV10 relaxation (4 atoms, 2,646 k-points, 5 steps): 28 s on 16 vCPUs (Intel Xeon).", "r²SCAN+rVV10 single point with band energies (4 atoms, 500 k-points, bands at 278 k-points): 28 s on 4 vCPUs (Intel Xeon).", "r²SCAN+rVV10 single point with density of states (4 atoms, 1,600 k-points): 26 s on 16 vCPUs (Intel Xeon).", "r²SCAN+rVV10+SOC single point with density of states (4 atoms, 1,600 k-points): 32 s on 16 vCPUs (Intel Xeon).", "Together these used 37 vCPU-minutes."]}}